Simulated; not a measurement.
{"formula": "Cu2(SeO3)2·H2O", "space_group": "P2_1/c", "property": "orbital make-up of the electronic states", "method": {"name": "r²SCAN+U (U = 3 eV on Cu), with Löwdin's projections of the states", "program": "our DFT code", "known_error": "In our tests on eleven compounds of Cr to Ni, VASP's U, which acts on other orbitals than our DFT code's, gave the d states 1 to 9 points more of the valence edge, in one made the lowest empty state another band's, and moved the d states' centre up by up to 0.4 eV and the anion's p down by up to 0.6 in the five where those were compared, while another choice of orbitals often changes a share by 10 to 60% of itself."}, "notes": ["Our DFT code projects the states on free atoms' orbitals, made orthogonal by Löwdin's method, and our own script averages over energy, so counts and shares are approximate.", "A shell's centre is the mean energy of the middle 80% of its filled states, over all its element's atoms, and its marks are the means around their 10% and 90% points. Its count includes its share of the bonds, so a formally empty shell has one too.", "What a shell has below the lowest energy that is counted, as in the 2s bands of N, O and F, is left out, so its count can be short.", "Energies are from the valence-band top, and states are counted down to −12 eV. A shell may have gaps between its marks, so its centre is a mean and needn't be a level. Weight in a distant band can pull a mark far out, and the centre too.", "The U lowers the filled states of the shell that it acts on and raises the empty ones, so these figures depend on its size.", "The shares of the highest filled and the lowest empty state are means over any states that are degenerate with them. Those within 0.3 eV can differ, since a flatter band nearby can outweigh that state.", "The rest of the states lies in shells that aren't named, such as most elements' outer s, or in no orbital, as between the atoms. Most metals' empty p shells aren't projected on, so their neighbours' counts and shares take in part of that weight.", "These states are calculated without spin–orbit coupling, which would split Se 4p.", "The remaining notes are on the crystal's structure and ground state.", "In our tests on ten oxides and oxychlorides of divalent Cu, the gap in r²SCAN with a U missed measured ones by 0.4 eV on average, and was from 1.0 too narrow to 0.4 too wide.", "r²SCAN+U can choose the wrong magnetic order, or give one to a crystal that really has none."], "caution": "The crystal's structure or ground state is in some doubt; see the notes after the results.", "structure": {"cell": {"a": 8.455, "b": 7.471, "c": 10.498, "beta": 111.23}, "sites": [["Cu", "4e", 0.0746, 0.1986, 0.0248], ["Cu", "4e", 0.3415, 0.2085, 0.3896], ["H", "4e", 0.1688, 0.5816, 0.1051], ["H", "4e", 0.2743, 0.7538, 0.0791], ["Se", "4e", 0.0588, 0.5975, 0.7854], ["Se", "4e", 0.4857, 0.0614, 0.1701], ["O", "4e", 0.0298, 0.0187, 0.8792], ["O", "4e", 0.1221, 0.1253, 0.6746], ["O", "4e", 0.1262, 0.1011, 0.3689], ["O", "4e", 0.1627, 0.6967, 0.0585], ["O", "4e", 0.3228, 0.1801, 0.0528], ["O", "4e", 0.3954, 0.0191, 0.2865], ["O", "4e", 0.4606, 0.6473, 0.5969]], "relaxed_in": "r²SCAN+U (U = 3 eV on Cu)", "starting_structure": "a measured one from the Crystallography Open Database"}, "values": {"filled_shells": {"Cu 3d": {"electrons_per_atom": 9.2, "centre_eV": -3.18, "lower_mark_eV": -5.4, "upper_mark_eV": -1.2}, "H 1s": {"electrons_per_atom": 0.4, "centre_eV": -7.48, "lower_mark_eV": -8.3, "upper_mark_eV": -3.5}, "Se 4p": {"electrons_per_atom": 2.1, "centre_eV": -4.8, "lower_mark_eV": -6.6, "upper_mark_eV": -1.1}, "O 2p": {"electrons_per_atom": 5.0, "centre_eV": -3.06, "lower_mark_eV": -6.9, "upper_mark_eV": -0.6}}, "shares_within_0.3_eV_of_the_valence_band_top_percent": {"O 2p": 70, "Cu 3d": 17, "Se 4p": 5, "the rest": 7}, "shares_within_0.3_eV_of_the_conduction_band_bottom_percent": {"Cu 3d": 67, "O 2p": 24, "Se 4p": 3, "the rest": 6}, "shares_of_the_highest_filled_state_percent": {"O 2p": 64, "Cu 3d": 28, "Se 4p": 4, "the rest": 5}, "shares_of_the_lowest_empty_state_percent": {"Cu 3d": 68, "O 2p": 21, "Se 4p": 4, "the rest": 7}}, "ground_state": {"method": "r²SCAN+U", "program": "our DFT code", "energy_above_hull_meV_per_atom": 0, "magnetic_order": "antiferromagnetic", "kind_of_order_is_decided_in_this_method": false}, "notes_on_the_results": {"notes": ["The remaining notes are on the crystal's structure and ground state.", "The magnetic order is undecided, since the lowest states are too close to rank with confidence.", "The gap depends on the order: in r²SCAN+U and on the same k-points, another state, with a net moment of 0.5 μB per formula unit, has a gap that is 0.07 eV narrower.", "The electrons with a U may settle in several states, and this is the lowest that a search found in this cell."]}, "run_times": {"this_property": ["Our DFT code, r²SCAN+U single point with density of states (52 atoms, 48 k-points, 336-point k-mesh for the density of states, spin-polarised): 13 min on 16 vCPUs (AMD EPYC)."]}}